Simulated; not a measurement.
{"formula": "La3CuSiS7", "space_group": "P6_3", "property": "lattice thermal conductivity", "of": {"temperature_K": 300}, "method": {"name": "the phonons' Boltzmann equation with three-phonon, four-phonon and isotope scattering, and wave-like tunnelling between branches, on forces from r²SCAN", "program": "The DFT code, phono3py 4.13 and FourPhonon 1.3, with our own scripts for the force constants", "known_error": "In our test of r²SCAN near 300 K on 44 crystals that are bonded in three dimensions, it lay typically 13% above single crystals' measured values and 50% above polycrystals', and one in ten was off by a factor of 2."}, "notes": ["The crystal is taken as perfectly ordered, and any mixing of its elements on one kind of site, as in a solid solution, would usually lower the conductivity, and greatly if their masses differ widely.", "The conductivity is a mean over directions, for the perfect lattice as it is at 0 K, whether or not that survives to this temperature.", "The force constants were fitted to the forces in 58 randomly displaced supercells, with Born charges found by perturbation theory with r²SCAN.", "The strongest bonds set the cubic forces' share, which says little of a loosely held atom.", "The carriers' medians are weighted by the heat that each mode carries, and that of the free path needn't be the product of the other two. These medians follow whichever modes still carry the heat, so more scattering can raise them.", "Branches are counted from the lowest at each wavevector.", "The phonons' mesh has 275 wavevectors, and a listed mode's share of the heat is that of all its equivalent wavevectors together. The modes nearest Γ also stand for the longer waves that the mesh misses, so their shares, and those of the lowest frequencies, depend on the mesh.", "Tunnelling between branches is in the conductivity, and is left out of the shares of the heat and of the medians.", "The grains' walls are taken to scatter every phonon. The values by axis within one grain have the bulk crystal's tunnelling.", "An element's sites are numbered in the order in which the structure lists them.", "Wavevectors q are in the reciprocal axes of the conventional cell.", "The remaining notes are on the crystal's structure and ground state.", "r²SCAN puts Cu's and Ag's filled d levels too high, so such a compound's gap is typically 0.6 to 1.1 eV too narrow, and can close."], "structure": {"cell": {"a": 10.358, "c": 5.851}, "sites": [["La", "6c", 0.1233, 0.3568, 0], ["Cu", "2a", 0, 0, 0.0223], ["Si", "2b", "1/3", "2/3", 0.4138], ["S", "2b", "1/3", "2/3", 0.7732], ["S", "6c", 0.0843, 0.2466, 0.5135], ["S", "6c", 0.1161, 0.5899, 0.2752]], "relaxed_in": "r²SCAN", "starting_structure": "a calculated one from the Materials Project"}, "values": {"conductivity_W_per_m_K": 2.6, "conductivity_by_axis_W_per_m_K": {"a": 2.3, "b": 2.3, "c": 3.3}, "isotopically_pure_conductivity_W_per_m_K": 2.7, "conductivity_in_100_nm_grains_W_per_m_K": 1.7, "conductivity_by_axis_within_one_100_nm_grain_W_per_m_K": {"a": 1.4, "b": 1.4, "c": 2.2}, "frequency_below_which_heat_is_carried_in_100_nm_grains_cm-1": {"50%": 46, "90%": 121}, "percent_of_heat_by_the_lowest_three_branches_in_100_nm_grains": 69, "lattice_thermal_diffusivity_mm2_per_s": 1.6, "isochoric_heat_capacity_MJ_per_m3_K": 1.65, "heat_carriers": {"median_free_path_nm": 51, "median_speed_km_per_s": 2.5, "median_lifetime_ps": 20, "percent_of_heat_capacity_that_carries_half_the_heat": 0.47}, "frequency_below_which_heat_is_carried_cm-1": {"50%": 40, "90%": 96}, "percent_of_heat_by_frequency_cm-1": {"0 to 20": 5, "20 to 40": 45, "40 to 60": 28, "60 to 80": 10, "80 to 100": 3, "100 to 120": 3, "120 to 140": 2, "over 140": 5}, "percent_of_heat_by_branch": {"1": 27, "2": 29, "3": 25, "4": 3, "5": 2, "6": 2, "7 to 72": 13}, "modes_that_carry_the_most_heat": [{"branch": 3, "at": "q = (1/5, 0, 1/11)", "equivalent_wavevectors": 12, "frequency_cm-1": 44, "speed_km_per_s": 4.4, "lifetime_ps": 20, "percent_of_heat": 8.2}, {"branch": 3, "at": "q = (1/5, 0, 0)", "equivalent_wavevectors": 6, "frequency_cm-1": 37, "speed_km_per_s": 4.6, "lifetime_ps": 26, "percent_of_heat": 7.4}, {"branch": 2, "at": "q = (1/5, 0, 1/11)", "equivalent_wavevectors": 12, "frequency_cm-1": 25, "speed_km_per_s": 2.6, "lifetime_ps": 38, "percent_of_heat": 5.8}, {"branch": 2, "at": "q = (1/5, 0, 0)", "equivalent_wavevectors": 6, "frequency_cm-1": 21, "speed_km_per_s": 2.7, "lifetime_ps": 58, "percent_of_heat": 5.7}, {"branch": 1, "at": "q = (1/5, 0, 0)", "equivalent_wavevectors": 6, "frequency_cm-1": 21, "speed_km_per_s": 2.7, "lifetime_ps": 54, "percent_of_heat": 5.4}, {"branch": 1, "at": "q = (1/5, 0, 1/11)", "equivalent_wavevectors": 12, "frequency_cm-1": 24, "speed_km_per_s": 2.6, "lifetime_ps": 35, "percent_of_heat": 5.1}, {"branch": 3, "at": "q = (0, 0, 1/11)", "equivalent_wavevectors": 2, "frequency_cm-1": 25, "speed_km_per_s": 4.6, "lifetime_ps": 58, "percent_of_heat": 3.9}, {"branch": 2, "at": "q = (0, 0, 1/11)", "equivalent_wavevectors": 2, "frequency_cm-1": 14, "speed_km_per_s": 2.7, "lifetime_ps": 100, "percent_of_heat": 2.4}], "heat_capacity_weighted_anharmonic_linewidth_percent_of_frequency": 1.5, "cubic_forces_at_classical_thermal_displacements_percent_of_harmonic": 17, "four_phonon_percent_of_heat_carrying_phonons_scattering": 4, "tunnelling_percent_of_conductivity": 6}, "ground_state": {"method": "r²SCAN", "program": "dft", "energy_above_hull_meV_per_atom": 0, "magnetic_order": "none"}, "notes_on_the_results": {"notes": ["The conductivity would be 4% higher without four-phonon scattering, and unchanged in the relaxation-time approximation.", "Our own correction for the longest sound waves, which phono3py's mesh samples poorly, gives 17% of the conductivity.", "Tunnelling isn't calculated again for the mean values without four-phonon scattering, with one isotope of each element and in grains, but is held at 0.17 W/(m K).", "By the fitted force constants, the lowest optical mode at Γ is 54 cm⁻¹, moving the atoms mostly perpendicular to c, with 82% of its kinetic energy on La and 14% on S (10% on S2); and the lowest mode of the waves that double the cell, at M, is 43 cm⁻¹, moving the atoms mostly perpendicular to c, with 63% of its kinetic energy on La, 24% on S (14% on S2) and 11% on Cu.", "A separate calculation of its harmonic spectrum, by frozen waves, found no imaginary mode at its own wavevectors."]}, "run_times": {"this_property": ["Drawing of randomly displaced supercells: 2 s on 4 vCPUs (AMD EPYC).", "r²SCAN single point, 62 runs: from 14 s (72 atoms, 3 k-points) to 1.9 min (120 atoms, 9 k-points) on 16 vCPUs (AMD EPYC), summing to 33 min.", "r²SCAN DFPT permittivity and Born charges with their ground state (24 atoms, 45 k-points, further k-points of its own for the field's response): 49 s on 16 vCPUs (AMD EPYC).", "phono3py and FourPhonon, phonon Boltzmann transport with three-phonon scattering and randomly sampled four-phonon processes, after a fit of force constants to given forces (24 atoms, 275 three-phonon q-points): 3.2 min on 16 vCPUs (Intel Xeon).", "Together these used 9.9 vCPU-hours."]}}